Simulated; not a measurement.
{"formula": "KSnPS4", "space_group": "P2_1/c", "property": "point defect", "of": {"defect": "S on Sn's site"}, "method": {"name": "r²SCAN supercell at one k-point, searched from several starting structures in PBEsol, corrected for its size, and set against HSE06's band edges", "program": "VASP 6.6.1, with our DFT code for the band edges and the permittivity, and pydefect 0.10.1 for the correction", "known_error": "This sort of defect wasn't checked systematically, but donors' levels deeper than 0.1 eV were 0.4 eV from measured ones on average, and anion vacancies' 0.6 eV; formation energies were 0.5 eV off for Schottky and Frenkel pairs, nearly all in halides, and a like calculation of neutral oxygen vacancies was 0.8 eV off."}, "notes": ["Charges from +2 to −2 were calculated, in a supercell of 56 atoms whose images lie 11.1 Å apart. There, at one mean-value k-point, away from Γ, VASP relaxed 21 defect structures with PBEsol, and then, with r²SCAN, the best at each charge that the defect held. A relaxation stops, often at its first step in the second functional, once it is predicted to gain under 4 meV more in the first or 8 meV in the second, and that gain is counted. One that runs out of steps may have up to 50 meV left. The size correction (after Kumagai and Oba) uses a static permittivity of 7 to 31 by axis.", "The remaining notes are on the crystal's structure and ground state.", "The gap in r²SCAN is typically 20 to 30% too narrow, by our tests."], "caution": "Some of these results are doubtful; see the notes after them.", "structure": {"cell": {"a": 6.928, "b": 12.227, "c": 11.417, "beta": 128.96}, "sites": [["K", "4e", 0.1074, 0.1049, 0.3716], ["Sn", "4e", 0.299, 0.6285, 0.6148], ["P", "4e", 0.3437, 0.1621, 0.1336], ["S", "4e", 0.1293, 0.2354, 0.6458], ["S", "4e", 0.127, 0.0833, 0.9276], ["S", "4e", 0.3886, 0.75, 0.8494], ["S", "4e", 0.4911, 0.5466, 0.1963]], "relaxed_in": "r²SCAN", "starting_structure": "a measured one from the Crystallography Open Database"}, "values": {"host_band_gap_eV": 2.56, "stable_charges": [0, -2], "further_charges_may_be_stable": true, "transition_levels": [{"charges": "0/-2", "above_valence_band_eV": 1.04, "below_conduction_band_eV": 1.51}], "formation_energy_with_fermi_level_at_valence_band_top_eV": {"0": 1.04, "-2": 3.13}, "formation_energy_with_fermi_level_in_mid_gap_eV": 0.57, "growth_for_these_energies": {"favours_the_defect": "most", "chemical_potentials_from_elements_at_0_K_eV": {"S": -0.28, "Sn": -0.92}, "in_equilibrium_with": ["solid SnS₂ from the Materials Project", "solid K₂P₂S₆ from the Materials Project"]}, "opposite_growth": {"chemical_potentials_from_elements_at_0_K_eV": {"S": -0.56, "Sn": -0.42}, "in_equilibrium_with": ["elemental P", "solid K₄P₂S₆ from the Materials Project", "solid SnS from the Materials Project"], "adds_to_formation_energy_eV": 0.77}}, "ground_state": {"method": "r²SCAN", "program": "our DFT code", "energy_above_hull_meV_per_atom": 0, "magnetic_order": "none"}, "notes_on_the_results": {"notes": ["Aligned by the mean electrostatic potential, HSE06's valence-band top lies 0.25 eV below r²SCAN's, and its conduction-band bottom 0.19 eV above r²SCAN's, whose gap is 2.12 eV with the supercell's settings. These values leave out spin–orbit coupling, which narrows the ground state's gap by 0.02 eV. Unless it is said below, a deep level stays put while those edges move, so its depth changes by that edge's shift.", "The level (0/−2) takes more than one electron at once (negative U), and there the charge −1 lies 0.23 eV higher with its hole self-trapped (and its self-interaction taken out).", "At a charge of 0, it has 3 S at 2.06 to 3.16 Å, where Sn had 5 S at 2.72 to 3.08 Å (of which 2 S are now 3.11 to 3.42 Å away), and lies 0.5 Å off the site, and 2 S atoms have moved 1.0 to 1.1 Å off their sites. At a charge of −2, it has 1 S at 2.02 Å, where Sn had 5 S at 2.72 to 3.08 Å (of which 4 S are now 3.72 to 5.70 Å away), and lies 2.7 Å off the site, and one Sn atom has moved 0.8 Å towards the defect's site.", "The following capture's numbers are only for information, and aren't settled, since one of its two states is never stable. At a charge of −1 the defect can capture an electron from the conduction-band bottom, which frees 1.75 eV. The atoms then move, by 11.7 amu^½ Å in mass-weighted distance, and give 1.15 eV to phonons, so the emission peaks at 0.60 eV. Of that relaxation, 0.38 eV is the correction for the cell's size, mostly for the ions' polarisation beyond it. The motion and its forces are only those within the cell. By the forces that set off that motion, the phonons' mean energy is 28 meV, and so the Huang–Rhys factor is 41. That makes the band 0.42 eV wide at half its height in the cold, and 0.60 eV at 300 K. The two states' parabolas cross 0.08 eV up, which is the classical barrier to capture without light. Any error in HSE06's gap passes into these energies. This capture is at the level (−1/−2), 0.81 eV above the valence-band top and 1.75 eV below the conduction-band bottom. That isn't among the levels above, since the state at a charge of −1 misses being stable by 0.23 eV where it comes nearest. In that state the hole traps itself. 51% of its orbital is on one S, with 30% on another S nearby. The first S's bond to S, of 2.02 Å, shortens by 0.07 Å. Farther out, one Sn at 2.69 Å moves most, by 0.84 Å outwards.", "At a charge of 0 at least one starting structure didn't settle, or rearranged the whole cell, and is left out. At a charge of +2, r²SCAN's own state would be stable. It is left out, since this method can't put a further hole's energy on the same footing as the trapped first one's, so the defect may well turn positive.", "These further numbers aren't settled. A state at a charge of +2 isn't counted, since this method can't put a further, loosely held hole on the same footing as the trapped first one. If it is counted, then by r²SCAN's own states, at +2, +1, 0, −1 and −2, without the trapped one, (+2/0) lies 0.36 eV above the valence-band top.", "By a count of its electrons it could be a donor, but no run at a positive charge gave a state that is counted. r²SCAN's valence band lies above HSE06's, and may cover a donor level. So any level near that band may be wrong, and a positive charge may be stable.", "With the Fermi level at the valence-band top, the formation energy is 2.32 eV at a charge of −1. By these runs that charge is never stable.", "With the Fermi level less than 0.99 eV below the conduction-band bottom its energy is below zero, so it would form until it had pushed the Fermi level back.", "At a charge of −2 it has moved so far that it is really an interstitial beside a vacancy. Only the nearest neighbours are listed, so longer bonds may be left out. HSE06 often makes so wide a gap too narrow, by a few tenths of an eV or, in the widest, by over 2 eV, so levels may lie further from one edge or both than is given, and one just inside the true gap may be missed. The edges' error also passes into the formation energies of charged states, and of those with a shallow or localised carrier.", "The remaining notes are on the crystal's structure and ground state.", "Its volume ends 8% larger than in the measured structure from which it began, which is beyond the usual error."]}, "run_times": {"this_property": ["Our DFT code, r²SCAN single point (28 atoms, 12 k-points): 18 s on 4 vCPUs (Intel Xeon 6975P-C).", "Our DFT code, HSE06 single point with band energies (28 atoms, 12 k-points, bands at 1 k-point): 3.4 min on 32 vCPUs (Intel Xeon).", "Our DFT code, r²SCAN single point with band energies (28 atoms, 45 k-points, bands at 4 k-points): 25 s on 4 vCPUs (AMD EPYC 9R45).", "Our DFT code, r²SCAN DFPT Γ-point phonons, permittivity and Born charges with their ground state (28 atoms, 24 k-points, further k-points of its own for the field's response): 8 s on one H100 GPU.", "Our DFT code, r²SCAN DFPT Γ-point phonons with their ground state (28 atoms, 84 k-points): 4.1 min on 16 vCPUs (AMD EPYC).", "pydefect, finite-size charge corrections, 28 runs: 2 to 9 s each on 4 vCPUs, summing to 90 s.", "Its runs, timed or not, include those on the perfect crystal, and any on an element, but not those behind its hull of competing phases."]}}